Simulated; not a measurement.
{"formula": "RbTiSe2S", "space_group": "P-1", "property": "spin–orbit splittings at the band edges", "method": {"name": "r²SCAN with spin–orbit coupling", "program": "dft", "known_error": "In our tests on 11 semiconductors with no atom heavier than tellurium, r²SCAN's split-off energies were typically 5% under the measured ones (in Carrier and Wei, arXiv:cond-mat/0403409), while its gaps are usually too narrow, and its spin splittings have had only one test against measurement (Sakano et al., arXiv:1205.3005)."}, "notes": ["The bands, and so the gap, were made self-consistent with spin–orbit coupling, with no atom moved.", "The crystal has an inversion, which with time reversal keeps every level twofold, so no band's spins are split.", "Coordinates of k are in the reciprocal axes of the conventional cell."], "caution": "The crystal's structure or ground state is in some doubt; see the notes after the results.", "structure": {"cell": {"a": 6.408, "b": 6.434, "c": 7.959, "alpha": 92.83, "beta": 113.67, "gamma": 110.42}, "sites": [["Rb", "2i", 0.2395, 0.1641, 0.3915], ["Ti", "2i", 0.2178, 0.5121, 0.9357], ["Se", "2i", 0.1992, 0.6195, 0.6293], ["Se", "2i", 0.3354, 0.1966, 0.9702], ["S", "2i", 0.2168, 0.6653, 0.2057]], "relaxed_in": "r²SCAN+rVV10", "starting_structure": "a guess, made by putting other elements into another crystal's structure, and relaxing or resizing it with learned potentials"}, "values": {"r²SCAN_gap_without_the_coupling_eV": 0.74, "r²SCAN_gap_with_the_coupling_eV": 0.74, "valence_top_at": "zone-boundary point k = (0.5, −0.5, 0)", "conduction_bottom_at": "near k = (−0.56, 0.35, 0.46)", "valence_spin_splitting_meV": 0, "valence_spin_splitting_coefficient_α_eV_Å": 0, "conduction_spin_splitting_meV": 0, "conduction_spin_splitting_coefficient_α_eV_Å": 0}, "ground_state": {"method": "r²SCAN+rVV10", "program": "dft", "energy_above_hull_meV_per_atom": 14, "magnetic_order": "none"}, "notes_on_the_results": {"notes": ["Without the coupling, neither edge is a threefold level that lies clear of the other bands, so no split-off energy is given.", "The remaining notes are on the crystal's structure and ground state.", "The crystal's relaxation moved far from the starting structure.", "At its size, the gap in r²SCAN+rVV10 is typically 20 to 40% too narrow, by our tests, and can be under half the real one."]}, "run_times": {"this_property": ["r²SCAN single point (10 atoms, 48 k-points): 15 s on 4 vCPUs (Intel Xeon).", "r²SCAN single point (10 atoms, 144 k-points): 6 s on 16 vCPUs (AMD EPYC).", "r²SCAN single point with band energies, 2 runs (10 atoms, 100 k-points): 11 s (bands at 76 k-points) and 13 s (bands at 275 k-points) on 16 vCPUs (Intel Xeon).", "r²SCAN+SOC single point with band energies (10 atoms, 60 k-points, with a search for the band edges over many further k-points): 25 s on 16 vCPUs (Intel Xeon).", "Together these used 16 vCPU-minutes."]}}